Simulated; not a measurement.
{"formula": "Sr5In6", "space_group": "P-6m2", "property": "relaxed structure and formation energy", "method": {"name": "r²SCAN", "program": "dft", "known_error": "On alloys and other crystals with few anions or none in our tests, it missed measured formation enthalpies by 0.05 eV per atom and volumes by 1.5% on average. Its competing phases and elements may have used any of our builds. Put on one zero, their energies agreed within 0.13 meV per atom in nine of ten, but about one magnetic run in fifty ended in another state."}, "notes": ["A learned potential took the relaxation's first steps, and DFT finished it. No distortion of lower symmetry was looked for, except any that an order of spins or orbitals brings, so the crystal may be unstable against one.", "The hull is built from a list of measured and predicted phases of these elements, in the same method. Most of those were relaxed by a learned potential and then loosely by DFT, which in a few left the potential's cell as it was.", "The states at the Fermi level are averaged over about 0.1 eV.", "A label such as Sr1 counts that element's sites, in the structure's order.", "The formation energy is relative to fcc Sr (ferromagnetic in r²SCAN, unlike the real metal; the moments lower that metal by about 8 meV per Sr atom) and tetragonal In.", "Our list of phases has no other structure of this formula, so none was compared."], "structure": {"cell": {"a": 6.102, "c": 11.323}, "sites": [["Sr", "1a", 0, 0, 0], ["Sr", "2h", "1/3", "2/3", 0.3251], ["Sr", "2i", "2/3", "1/3", 0.1858], ["In", "1c", "1/3", "2/3", 0], ["In", "2g", 0, 0, 0.2861], ["In", "3k", 0.8281, 0.1719, 0.5]], "relaxed_in": "r²SCAN", "before_relaxation": {"source": "a calculated one from the Alexandria database", "space_group": "P-6m2", "cell": {"a": 6.146, "c": 11.35}, "sites": [["Sr", "1a", 0, 0, 0], ["Sr", "2h", "1/3", "2/3", 0.3266], ["Sr", "2i", "2/3", "1/3", 0.1871], ["In", "1c", "1/3", "2/3", 0], ["In", "2g", 0, 0, 0.284], ["In", "3k", 0.8279, 0.1721, 0.5]]}}, "values": {"formation_energy_eV_per_atom": -0.5, "energy_above_hull_meV_per_atom": 79, "cohesive_energy_eV_per_atom": 2.62, "band_gap_eV": 0.0, "states_at_fermi_level_per_eV_per_atom": 0.46, "unenhanced_sommerfeld_coefficient_mJ_per_K2_per_mol_of_atoms": 1.09, "density_g_per_cm3": 5.13, "volume_Å3_per_atom": 33.19, "magnetic_order": "none", "dimensions_of_bonding": 3, "is_polar": false, "nearest_neighbours_Å": {"In–In": 2.96, "Sr–In": 3.24}, "neighbours": {"Sr1": "5 In (2 at 3.24 and 3 at 3.52 Å) and 6 Sr at 4.10 Å", "Sr2": "10 In (3 at 3.55, 6 at 3.64 and 1 at 3.68 Å) and 4 Sr (3 at 3.86 and 1 at 3.96 Å)", "Sr3": "9 In (3 at 3.70, 3 at 3.95 and 3 at 4.10 Å) and 7 Sr (3 at 3.86, 3 at 4.10 and 1 at 4.21 Å)", "In1": "11 Sr (3 at 3.52, 2 at 3.68 and 6 at 4.10 Å)", "In2": "3 In at 3.03 Å and 7 Sr (1 at 3.24, 3 at 3.55 and 3 at 3.70 Å)", "In3": "6 In (2 at 2.96, 2 at 3.03 and 2 at 3.15 Å) and 6 Sr (4 at 3.64 and 2 at 3.95 Å) [icosahedron]"}, "lowest_mixture_of_other_formulas": [{"formula": "SrIn", "space_group": "Fdd2", "share_of_atoms": 0.727, "formation_energy_eV_per_atom": -0.564, "structure_is_from": "the Materials Project"}, {"formula": "SrIn2", "space_group": "P6_3/mmc", "share_of_atoms": 0.273, "formation_energy_eV_per_atom": -0.621, "structure_is_from": "the Materials Project"}], "energy_above_that_mixture_meV_per_atom": 79}, "notes_on_the_results": {"notes": ["No lower state came from starting with parallel or opposed spins. The first, coarse run had moments, which died in the relaxation."]}, "run_times": {"relaxation_and_ground_state": ["The learned potential PET-MAD, first guess at the structure, which DFT may not use (11 atoms): 13 s on 4 vCPUs (AMD EPYC).", "r²SCAN single point, 5 runs (11 atoms): from 17 s (144 k-points, light settings) to 34 s (144 k-points, spin-polarised, light settings) on 4 vCPUs (AMD EPYC), summing to 2.1 min.", "r²SCAN single point, 3 runs (22 atoms, 72 k-points, spin-polarised, light settings): 17 to 27 s each on 16 vCPUs (AMD EPYC), summing to 70 s.", "r²SCAN relaxation, 3 runs (11 atoms): from 15 s (320 k-points, 5 steps) to 29 s (144 k-points, spin-polarised, 4 steps) on 16 vCPUs (AMD EPYC), summing to 72 s.", "r²SCAN single point with band energies (11 atoms, 196 k-points, bands at 84 k-points): 13 s on 16 vCPUs (AMD EPYC).", "Together these used 51 vCPU-minutes."]}}